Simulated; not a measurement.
{"property": "XPS core-level shifts at a defect", "host": "wurtzite AlN", "formula": "AlN", "space_group": "P6_3mc", "defect": "C on a site of N next to Ga on a site of Al", "symbol": "C_N–Ga_Al(-1)", "charge": -1, "series": ["Core-level shifts of C in wurtzite AlN", "Core-level shifts of Ga in wurtzite AlN", "Core-level shifts of the host's atoms around a guest on a site of N next to Ga on a site of Al in wurtzite AlN"], "method": "Every value is calculated by DFT, and not measured, in the plane-wave PAW program VASP 6.6.1. The cell has 160 sites, on a lattice from r²SCAN in our DFT code, with one mean-value k-point, a cutoff of 410 eV, a finer grid for the density than usual and the PAW files Al_GW, C, Ga_d_GW and N. The start is the lowest state of this charge in an earlier search of many sites, shapes and spins, in r²SCAN and HSE06. Its relaxation is in the meta-GGA r²SCAN, as a closed shell. That state's bonds, charges and core levels are used to choose at most three atoms, within 5.5 Å of the defect. On that structure, r²SCAN, the screened hybrid HSE06 and the GGA PBEsol give each one's binding energy as the difference of two total energies (ΔSCF), without and with a whole core hole. Its electron leaves the cell, the valence electrons relax, and the atoms and the other core electrons are held. The hole has no spin, and there is no spin–orbit coupling. Such an energy holds a constant of the PAW file, so only its shift is given, from a reference in the same supercell. Our own code aligns each cell with the perfect one by its far atoms' core levels, and takes out the potential of a charged defect's images, as Kumagai and Oba's point charges (Phys. Rev. B 89, 195205) in the crystal's calculated static permittivity. Bader charges are from critic2, with the smooth valence density summed in the whole density's basins, so they can differ from all-electron ones. The warm-ups start from neutral atoms' density, which in a charged cell draws a harmless warning from VASP's mixer (BRMIX).", "definitions": "A positive shift is to a higher binding energy. It's that between two peaks of one sample, with one Fermi level, in the limit of few defects. A defect that moves the Fermi level also moves all the peaks together, which isn't counted. A charged defect's own potential is counted, with no screening by free carriers or by a nearby defect of the other sign. The initial-state part is from the Kohn–Sham core level in the ground state, and the screening part is the rest, which is negative where the electrons screen the hole better than at the reference. The final state is the one that an SCF with a closed shell reached, and there are no satellites, widths or intensities. Few atoms lie beside a dilute defect, so a shift doesn't show that its peak could be seen. A small v is a vacancy.", "lab_check": "This method missed its lab check, whose mark was a mean miss of 25%. On 36 shifts of a host's atom with one or two known bonds changed, r²SCAN's mean miss was 0.63 eV, or 56% of the measured shifts' mean size (59% in HSE06 and 52% in PBEsol). Of the 34 that were measured at 0.3 eV or more, it gave 33 the right sign and 1 almost no shift, but it gave the smaller shift of Si–H in silicon the wrong sign. All are lines of O, C, Si, Ge or As, so no metal's line was checked, and none was measured at a lone defect in a bulk crystal. They are of the same bond at a surface, at an interface or in a film, where its strain, screening and charge differ. Our shift was too large in 13 of the 14 where our defect was charged (mostly O–H), and too small in 15 of the 22 where it was neutral. On 6 shifts between two forms of a guest, mostly in heavily doped or implanted samples, r²SCAN's mean miss was 2.55 eV (89%), with every sign right. Most of that miss is from two shifts in SiO₂ between forms of opposite charge, which it made about 2.5 times too large.", "known_error": "In our tests in r²SCAN, a cell about twice as large moved 35 shifts at 16 charged defects by a mean 0.02 eV (1.5% of their mean size) and at most 0.08, and 12 shifts at 6 neutral ones by a mean 0.04 eV (6%) and at most 0.15, at a deep defect in silicon. A cutoff of 600 eV with harder PAW files for the light elements moved 20 shifts by a mean 0.01 eV (0.7%). Like atoms' core levels in the perfect cells differ by up to 0.04 eV, and mostly by under 0.01, so a shift of under 0.1 eV means little. Searching 61 defects again, with three times the random moves, found a lower state at 7 of their 183 stable charges (4%).", "notes": ["In our tests on a few gas molecules, the frozen core of this PAW file for Al put two Al 2p shifts a mean 0.15 eV (12%) off all-electron ΔSCF's in PySCF."], "lines": [{"line": "C 1s", "atom": "C1", "which": "the defect's own C", "neighbours_in_r²SCAN": "3 Al at 1.89 Å and 1 Ga at 1.92 Å", "Bader_charge_in_r²SCAN_e": -2.62, "against": "the line of C_N(-1) in the same crystal", "shift_eV": {"r²SCAN": 0.31, "HSE06": 0.29, "PBEsol": 0.29}, "agreement_between_methods": "The three methods agree on the sign. They span 0.02 eV, or 7% of their mean size.", "parts_in_r²SCAN_eV": {"initial_state": 0.37, "screening": -0.06}, "alignment_and_images_included_in_r²SCAN_eV": 0.01, "reference_sites_in_r²SCAN": [{"neighbours": "4 Al at 1.89 to 1.91 Å", "Bader_charge_e": -2.97}]}, {"line": "Ga 2p", "atom": "Ga2", "which": "the defect's own Ga", "neighbours_in_r²SCAN": "1 C at 1.92 Å and 3 N at 1.98 to 1.99 Å", "Bader_charge_in_r²SCAN_e": 1.47, "against": "the line of Ga_Al(0) in the same crystal", "shift_eV": {"r²SCAN": -1.14, "HSE06": -1.14, "PBEsol": -1.08}, "agreement_between_methods": "The three methods agree on the sign. They span 0.06 eV, or 5% of their mean size.", "parts_in_r²SCAN_eV": {"initial_state": -0.99, "screening": -0.15}, "alignment_and_images_included_in_r²SCAN_eV": -0.41, "reference_sites_in_r²SCAN": [{"neighbours": "4 N at 1.94 to 1.95 Å", "Bader_charge_e": 1.6}]}, {"line": "Al 2p", "atom": "Al4", "which": "the Al whose bonds the defect changes most, or one of several such, which is on or near a site of its own, 1.9 Å from the nearest part of the defect", "neighbours_in_r²SCAN": "1 C at 1.89 Å and 3 N at 1.91 to 1.92 Å", "Bader_charge_in_r²SCAN_e": 2.38, "against": "the line of Al in the perfect crystal", "shift_eV": {"r²SCAN": -1.27, "HSE06": -1.27, "PBEsol": -1.21}, "agreement_between_methods": "The three methods agree on the sign. They span 0.06 eV, or 5% of their mean size.", "parts_in_r²SCAN_eV": {"initial_state": -1.13, "screening": -0.14}, "alignment_and_images_included_in_r²SCAN_eV": -0.4, "reference_sites_in_r²SCAN": [{"neighbours": "4 N at 1.89 to 1.90 Å", "Bader_charge_e": 2.41}]}], "structure_in_r²SCAN": {"shape": "One C lies on a 4-fold site of N, with 3 Al at 1.89 Å and 1 Ga at 1.92 Å. One Ga lies on a 4-fold site of Al, with 1 C at 1.92 Å and 3 N at 1.98 to 1.99 Å. Those two atoms are 1.92 Å apart.", "largest_force_eV_per_Å": 0.03, "nearest_and_most_shifted_atoms": {"columns": "atom, x, y and z (Å from the defect's middle), Bader charge (e), and initial-state shift (eV; Al 2p, C 1s, Ga 2p and N 1s) from its own site in the perfect crystal, or for one of the defect's own atoms from its reference", "rows": ["C1 0.000 0.000 0.960 -2.62 +0.37", "Ga2 0.000 0.001 -0.960 +1.47 -0.99", "Al3 1.569 0.907 1.485 +2.38 -1.13", "Al4 -1.569 0.907 1.486 +2.38 -1.13", "Al5 0.000 -1.814 1.485 +2.38 -1.12", "N6 1.606 0.929 -1.663 -2.23 -0.49", "N7 -1.606 0.928 -1.663 -2.24 -0.50", "N8 0.001 -1.856 -1.662 -2.23 -0.49", "Al9 0.000 0.000 3.888 +2.42 -0.33", "N10 1.586 0.916 3.403 -2.42 -0.58", "N11 0.000 -1.833 3.403 -2.42 -0.58", "N12 -1.586 0.917 3.404 -2.42 -0.58", "Al13 3.106 0.008 -1.020 +2.41 -0.46", "Al14 -3.106 0.008 -1.020 +2.41 -0.46", "Al15 1.559 2.688 -1.020 +2.41 -0.46", "Al16 -1.559 2.688 -1.019 +2.41 -0.46", "N17 -3.139 0.009 0.876 -2.42 -0.55", "N18 3.139 0.008 0.876 -2.42 -0.55"]}, "references": {"C_N(-1)": "One C lies on a 4-fold site of N, with 4 Al at 1.89 to 1.91 Å.", "Ga_Al(0)": "One Ga lies on a 4-fold site of Al, with 4 N at 1.94 to 1.95 Å."}, "primitive_cell_Å": ["3.1071 0.0000 0.0000", "-1.5536 2.6908 0.0000", "0.0000 0.0000 4.9789"], "supercell_matrix": [[-4, 0, 0], [1, -2, 2], [2, 5, 0]], "nearest_image_Å": 12.4}, "run_times": ["r²SCAN relaxation in VASP, with core levels and a triplet's single point, 3 runs (160 atoms): 789 to 936 s each on 16 vCPUs (AMD EPYC, Intel Xeon).", "r²SCAN relaxation of the perfect cell in VASP, with core levels (160 atoms): 212 s on 16 vCPUs (AMD EPYC).", "r²SCAN single point in VASP, and its Bader charges in critic2, 4 runs (160 atoms): 308 to 478 s each on 16 vCPUs (AMD EPYC, Intel Xeon).", "r²SCAN single points without a core hole and with each, in VASP, from a semilocal warm-up, 5 runs (160 atoms): 349 to 792 s each on 16 vCPUs (AMD EPYC, Intel Xeon).", "HSE06 single point without a core hole, in VASP, from a semilocal warm-up, 4 runs (160 atoms): 625 to 809 s each on 16 vCPUs (AMD EPYC, Intel Xeon).", "HSE06 single point with a core hole, in VASP, from a semilocal warm-up, 7 runs (160 atoms): 332 to 652 s each on 16 vCPUs (AMD EPYC, Intel Xeon).", "PBEsol single points without a core hole and with each, in VASP, from a semilocal warm-up, 5 runs (160 atoms): 110 to 478 s each on 16 vCPUs (AMD EPYC, Intel Xeon).", "PBEsol single point without a core hole, in VASP, from a semilocal warm-up (160 atoms): 184 s on 16 vCPUs (AMD EPYC)."]}